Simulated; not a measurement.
{"formula": "RuOClF", "space_group": "Imm2", "property": "effective masses", "method": {"name": "r²SCAN+rVV10 without spin–orbit coupling or phonons, as the bare bands' conductivity masses, averaged over each edge's carriers at 300 K", "program": "The DFT code and BoltzTraP2 26.3.1", "known_error": "We have no test on magnets, whose masses depend strongly on the functional."}, "notes": ["The layers lie in the ab plane.", "A carrier's mass is the harmonic mean over directions.", "The distance to the next band is the least at one k-point, among the states within 0.1 eV of the edge.", "The moments are held in their order, which a real crystal may have lost at 300 K. Another order, even of nearly the same energy, can halve or double a heavy mass.", "The remaining notes are on the crystal's structure and ground state.", "Without a U, the gap in r²SCAN+rVV10 of a compound with moments on an open d shell can be several times too narrow.", "r²SCAN+rVV10 can choose the wrong magnetic order, or give one to a crystal that really has none."], "caution": "Some of these results are doubtful; see the notes after them.", "values": {"electron_mass_mₑ": 0.56, "electron_masses_by_direction_mₑ": {"along b": 0.19, "along a": 11, "along c": 31}, "electron_mass_within_layers_mₑ": 0.37, "electron_density_of_states_mass_mₑ": 4.1, "effective_density_of_conduction_states_at_300_K_per_cm3": 2.1e+20, "distance_to_the_next_conduction_band_of_its_spin_eV": 0.0, "hole_mass_mₑ": 0.67, "hole_masses_by_direction_mₑ": {"along b": 0.23, "along a": 17, "along c": 41}, "hole_mass_within_layers_mₑ": 0.45, "hole_density_of_states_mass_mₑ": 6.9, "effective_density_of_valence_states_at_300_K_per_cm3": 4.5e+20, "distance_to_the_next_valence_band_of_its_spin_eV": 0.01}, "structure": {"cell": {"a": 3.34, "b": 3.649, "c": 9.752}, "sites": [["Ru", "2a", 0, 0, 0], ["O", "2b", 0, 0.5, 0.0063], ["Cl", "2b", 0, 0.5, 0.3372], ["F", "2b", 0, 0.5, 0.6317]], "relaxed_in": "r²SCAN+rVV10", "starting_structure": "a calculated one from the Open Quantum Materials Database"}, "ground_state": {"method": "r²SCAN+rVV10", "program": "dft", "energy_above_hull_meV_per_atom": 42, "magnetic_order": "antiferromagnetic"}, "notes_on_the_results": {"notes": ["The gap of these bands, 0.83 eV, is well under HSE06's, 2.22, so a light band's mass is probably too light.", "The magnetic cell is twice as large as the crystal's primitive cell. That folds the bands, so the next band can be the same one, brought from another wavevector.", "A check of the slopes at some points suggests that the interpolation makes the holes about 10% too heavy.", "The remaining notes are on the crystal's structure and ground state.", "The ground state leaves out spin–orbit coupling, which is strong on Ru, and can change or remove the moments, and with them the order and any gap."]}, "run_times": {"this_property": ["r²SCAN+rVV10 single point with band energies, 6 runs (8 atoms, 320 k-points, spin-polarised): from 7 s (bands at 1 k-point) to 47 s (bands at 320 k-points) on 16 vCPUs, summing to 2.7 min.", "BoltzTraP2, band interpolation and Boltzmann transport (8 atoms, 8 bands, 653 irreducible k-points): 11 s on 4 vCPUs (AMD EPYC).", "Together these used 44 vCPU-minutes."]}}